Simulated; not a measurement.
{"formula": "Tl2NpCl6", "space_group": "P2_1/c", "property": "a calculation that gave no result", "of": {"calculation": "the phonons' Boltzmann equation", "settings": {"functional": "r2SCAN", "temperature": 300, "grain": 100}}, "method": {"name": "the phonons' Boltzmann equation, for the crystal as relaxed in r²SCAN+rVV10", "program": "dft"}, "notes": ["The remaining notes are on the crystal's structure and ground state.", "A partly filled 5f shell has several states in r²SCAN, and a calculation can end in one that is up to 0.1 eV per atom above the lowest, with another gap and another ranking of the magnetic orders.", "The ground state's moments on neptunium are the spins alone, without the orbital moments that spin–orbit coupling brings. The real moments on neptunium, and their order, may be quite different, or they may vanish.", "r²SCAN puts the filled 5f levels of neptunium too high and the empty ones too low, so the real gap may be much wider than r²SCAN's, as it was by 1.5 to 2 eV in our tests of three dioxides.", "With spin–orbit coupling a gap in r²SCAN+rVV10 is usually too narrow, so it needn't be nearer the real one than the gap without.", "r²SCAN+rVV10 can choose the wrong magnetic order, or give one to a crystal that really has none."], "caution": "The crystal's structure or ground state is in some doubt; see the notes after the results.", "structure": {"cell": {"a": 7.159, "b": 7.287, "c": 12.376, "beta": 124.49}, "sites": [["Tl", "4e", 0.2675, 0.0542, 0.7537], ["Np", "2a", 0, 0, 0], ["Cl", "4e", 0.184, 0.0052, 0.2513], ["Cl", "4e", 0.2354, 0.7086, 0.0309], ["Cl", "4e", 0.3269, 0.2061, 0.0338]], "relaxed_in": "r²SCAN+rVV10", "starting_structure": "a calculated one from the Alexandria database"}, "ground_state": {"method": "r²SCAN+rVV10", "program": "dft", "energy_above_hull_meV_per_atom": 0, "magnetic_order": "ferromagnetic", "kind_of_order_is_decided_in_this_method": false}, "notes_on_the_results": {"notes": ["The conductivity isn't settled, since in 4 of the 39 pairs of displaced supercells the electrons settled with other magnetic moments than the crystal's at rest.", "The remaining notes are on the crystal's structure and ground state.", "The crystal's relaxation moved far from the starting structure.", "The magnetic order is undecided, since the lowest states are too close to rank with confidence. The spins lie 7.2 Å or more apart and hardly couple, so they would be paramagnetic at all but the lowest temperatures.", "The gap depends on the order: in r²SCAN+rVV10 and on the same k-points, another state, with opposed spins and no net moment, has a gap that is 0.07 eV wider."]}, "run_times": {"this_calculation": ["Drawing of randomly displaced supercells: 1 s on 4 vCPUs (Intel Xeon).", "r²SCAN+rVV10 single point, 54 runs (spin-polarised): from 2.9 min (54 atoms, 4 k-points) to 2.4 h (90 atoms, 12 k-points) on 16 vCPUs, summing to 21 h.", "r²SCAN+rVV10 single point, 28 runs (spin-polarised): from 14 min (54 atoms, 2×2×2 k-mesh) to 2.1 h (90 atoms, 4 k-points) on 32 vCPUs, summing to 19 h.", "r²SCAN+rVV10 single point, with its SCF unconverged, 5 runs (spin-polarised): from 20 min (90 atoms, 4 k-points) to 88 min (90 atoms, 6 k-points) on 16 vCPUs, summing to 3.8 h.", "Together these used 985 vCPU-hours."]}}